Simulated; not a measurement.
{"material": "amorphous Ge₂₀P₁₀Se₇₀", "nominal_atomic_percent": {"Ge": 20.0, "P": 10.0, "Se": 70.0}, "how_its_cells_were_made": "A learned potential (a NEP) cooled 6 melts of about 100 atoms (starting temperature 1200 K) at 0.7 K/ps, under 0.3 GPa, and another, PET-MAD, annealed them. VASP, in r²SCAN+rVV10 without spin, then relaxed each glass's atoms and volume at 0 K. The melts were cooled under a load, which was chosen to bring six trial glasses near their measured densities. So fast a quench leaves more disorder than a real glass has, and the composition may really crystallise or unmix.", "cell": "Number 5 of 6. One cell's values scatter about the glass's.", "atoms_in_the_cell": {"Ge": 20, "P": 10, "Se": 70}, "structure": {"method": "A learned potential's quench, last relaxed in r²SCAN+rVV10 by our DFT code.", "cubic_cell_side_angstrom": 14.45, "positions_angstrom": {"Ge": [[9.66, 5.39, 14.11], [2.96, 4.12, 9.02], [5.55, 8.68, 11.35], [2.5, 3.28, 0.61], [6.53, 11.8, 1.49], [1.58, 0.51, 9.92], [11.91, 11.41, 4.85], [11.11, 3.39, 6.22], [7.31, 0.85, 9.96], [14.16, 12.1, 10.35], [9.79, 2.57, 11.92], [9.71, 11.01, 7.94], [13.18, 12.08, 1.48], [11.16, 14.23, 6.85], [4.74, 9.62, 14.16], [7.92, 1.37, 6.17], [8.33, 8.47, 9.08], [8.01, 14.07, 13.33], [1.42, 6.01, 2.57], [2.1, 8.58, 4.16]], "P": [[7.26, 5.24, 3.74], [4.84, 1.43, 12.84], [3.03, 7.02, 10.12], [10.33, 4.54, 3.02], [0.21, 10.37, 13.34], [2.04, 1.81, 6.81], [6.83, 7.66, 5.96], [13.46, 8.21, 10.88], [0.43, 0.62, 2.13], [11.38, 5.53, 11.19]], "Se": [[1.34, 2.85, 10.27], [13.48, 9.84, 0.8], [5.56, 5.82, 5.17], [6.69, 0.09, 7.82], [9.54, 14.44, 5.14], [13.72, 14.4, 10.23], [12.22, 1.78, 7.57], [8.38, 7.0, 0.8], [11.18, 12.19, 2.71], [9.29, 2.07, 9.68], [7.39, 10.51, 8.27], [10.61, 9.18, 9.17], [2.34, 14.21, 7.78], [11.6, 2.87, 3.94], [6.54, 1.15, 14.39], [12.98, 1.01, 1.06], [11.34, 6.76, 13.13], [2.73, 13.67, 11.57], [0.76, 4.48, 13.98], [13.18, 9.41, 4.89], [4.43, 8.63, 9.24], [13.54, 5.97, 10.45], [6.23, 9.47, 1.56], [12.01, 3.41, 11.84], [6.0, 1.72, 4.82], [10.49, 6.67, 5.41], [12.04, 5.41, 6.91], [2.25, 8.11, 1.82], [2.04, 11.64, 10.58], [13.06, 13.17, 5.92], [4.36, 3.53, 13.6], [10.4, 13.1, 8.82], [7.73, 7.79, 11.27], [6.66, 3.06, 3.02], [12.84, 11.16, 12.16], [4.51, 12.6, 4.18], [7.36, 13.29, 11.19], [8.27, 4.28, 12.55], [5.51, 10.85, 12.28], [3.08, 11.04, 0.69], [4.25, 8.86, 5.14], [4.11, 11.09, 5.91], [13.13, 13.52, 14.03], [0.36, 1.96, 3.91], [0.46, 8.17, 12.65], [8.02, 6.6, 7.67], [13.58, 10.86, 8.41], [0.35, 8.98, 9.15], [6.55, 5.75, 1.58], [0.97, 6.58, 4.82], [10.15, 0.66, 13.27], [9.79, 10.74, 5.6], [6.82, 12.64, 3.7], [4.61, 12.82, 0.44], [13.98, 5.13, 1.44], [0.65, 12.92, 2.76], [5.72, 2.36, 10.92], [3.17, 4.4, 2.57], [4.53, 5.26, 10.34], [2.54, 1.23, 4.67], [11.55, 6.48, 3.28], [2.3, 0.89, 0.93], [1.93, 6.14, 8.28], [4.43, 7.5, 13.13], [3.97, 2.97, 7.24], [8.73, 3.55, 6.52], [10.84, 3.76, 0.94], [0.88, 10.43, 5.04], [8.2, 7.98, 4.26], [8.52, 12.19, 0.22]]}}, "density": {"method": "The volume that VASP's r²SCAN+rVV10 gave after the learned potential's quench.", "known_error": "It was about 4% under the measured density in 32 chalcogenide glasses and films.", "g_per_cm3": 4.01}, "thermal_conductivity": {"method": "Calculated by the harmonic theory of Allen and Feldman, in r²SCAN+rVV10 without spin, by our plane-wave PAW DFT code. That relaxed the cell's atoms again at its volume, to 0.003 eV/Å, and found its force constants by perturbation theory, at 300 eV and Γ. They were interpolated to 4×4×4 wavevectors, with the long-ranged forces of the Born charges. A mode's diffusivity sums its couplings to the others by the heat flux, and we gave that sum's delta function a Gaussian's standard deviation of 0.41 meV, which is four spacings of the lower half of the modes. The modes have Bose–Einstein statistics, and the structure is frozen at every temperature. Anharmonicity, the long free paths of sound waves, any electrons' heat and a film's interfaces are left out.", "known_error": "It usually reads low, and it failed its check on changes. For about 35 chalcogenide glasses and films at room temperature, it gave a median of about 0.75 of the measured value, and 0.6 to 1.15 for eight in ten. Most bulk selenides read about 0.7, as did Ge₂Sb₂Te₅, the best-measured film, while one laboratory's films and two Te-rich glasses mostly read high. It followed the changes among bulk Ge–Ga–Se glasses, but among like tellurides it did worse than assuming none. Other temperatures are unchecked, and many such glasses soften or crystallise below 600 K.", "cautions": ["Some of these results are doubtful; see the notes after them."], "at_300_k_w_per_m_k": 0.148, "along_x_y_and_z_at_300_k_w_per_m_k": [0.121, 0.181, 0.141], "by_temperature_w_per_m_k": {"100 K": 0.132, "150 K": 0.141, "200 K": 0.145, "250 K": 0.147, "300 K": 0.148, "400 K": 0.149, "500 K": 0.15, "600 K": 0.15}, "notes_on_the_results": {"cautions": ["In this cell, some interpolated modes away from Γ are imaginary, and are left out."]}}, "dielectric_response": {"method": "Perturbation theory in r²SCAN+rVV10 by our DFT code, on one shifted k-point, with the ions' part from the harmonic modes at Γ. One soft mode can dominate that part in a cell.", "known_error": "These weren't checked against measurements, and defect levels in a quenched cell's gap can inflate them. In 99 chalcogenide cells the electronic constant was a median 6% above that of a method in VASP, and the static one 9%.", "electronic_dielectric_constant": 6.47, "static_dielectric_constant": 8.83, "mean_born_charges_e": {"Ge": 2.42, "P": 1.47, "Se": -0.9}}, "run_times": ["r²SCAN+rVV10 relaxation, perturbation theory with a field and Allen–Feldman sums in our DFT code (100 atoms): 955 s on 16 vCPUs (AMD EPYC)."]}